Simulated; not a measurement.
{"title": "Electromigration barriers: the Al vacancy on Al3Zr(111)", "crystal": {"formula": "Al3Zr", "structure": "L12", "space group": "Pm-3m (221)", "r²SCAN conventional cell's edges in Å, and its angles": [4.086, 4.086, 4.086, 90.0, 90.0, 90.0]}, "face": "An ideal cut, bare and relaxed, with no search for a reconstruction or segregation. It has Al and Zr outermost. Of the 5 densest lattice planes that were compared, this has the lowest r²SCAN surface energy, as the mean of a cut's two sides.", "method": "Plane-wave PAW DFT, in a periodic slab of 60 atoms, 9.6 Å thick, with its lowest layers held, about 15 Å of vacuum and a dipole correction, at the perfect crystal's lattice at 0 K, with no spin–orbit coupling or zero-point energy. The learned potential PET-MAD proposed the starting structures, and gives none of the values. Structures and vibrations are r²SCAN's, without spin, with 0.25 eV of Gaussian smearing and k-points about 0.21 Å⁻¹ apart. Energies are single points on an interpolated mesh that is twice as fine, extrapolated from 0.15 eV of smearing to none, each with a search for lower electronic and magnetic states at 0.36 Å⁻¹. PBEsol and RPBE take those structures, scaled to their own volumes of the crystal. The smooth cutoff's middle is 360 eV in r²SCAN and 360 eV in the others.", "lab_check": "This method missed its lab check. The main method differed from 11 measured barriers of a metal's own adatom, on faces of Al, Cu, Ir, Rh and W, by 22% on average (9 too high), and gave no value for 1 more. Our limit for passing is 20%. Vacancies, formation energies and compounds' faces are unchecked.", "our_tests": "In r²SCAN, on pure metals, larger slabs moved 47 defects' easiest barriers on average by 5% of their mean size (0.29 eV at most, and 8 by over 10%), their formation energies by 10% (0.22 eV, and 22), and 39 activation energies by 4% (0.28 eV, and 7). Denser k-points moved barriers and activation energies by under 1% on average, and δD's prefactor by up to twofold. Compounds' faces weren't tested so. A search can miss a lower form or route. ", "about": "As this defect travels it carries 1 Al atom the other way. A migration barrier is the highest saddle of the lowest route found on which the defect advances without end, over the lowest form that has the same atoms, which needn't lie on that route. How much it carries depends on its number too, so the activation energy adds its formation energy, with atoms taken from or given to the bulk. That is an effective energy at 300 °C, with the chemical potentials that the bulk's single defects set at the exact composition. δD is its number per area in equilibrium, with its vibrations' entropy, times its diffusion coefficient and an atom's volume, on a terrace with no steps or thermal expansion. Neither δD nor the activation energy is given where it forms for under 0.15 eV in this slab, since a face with so cheap a defect wouldn't stay as it was cut. Rates are from classical harmonic transition-state theory, with the forms in equilibrium with each other, and are poor for barriers under about 0.15 eV. All methods use r²SCAN's vibrations of all the free atoms, in which any mode under 0.8 THz counts as that, but for a saddle's unstable one. Diffusion is that of a walk on the listed hops. A hop with no prefactor of its own takes that of r²SCAN's limiting one, and a form with no vibrations of its own takes the entropy of r²SCAN's lowest. The walk's count of parallel paths can be threefold off. The temperatures stand for a working chip, an accelerated test and the hottest step in making its wiring, at zero pressure. The current's force isn't calculated here. Lengths are in Å, volumes in Å³, charges in e and moments in μB. Bader charges are rough, and are left out where the program found their basins unstable.", "search": {"about": "The potential tried hops of near atoms of either element into an empty site, and of two in a chain where one alone fell back. The defect had to stay within about 5 Å across, with at most three further misplaced atoms or empty sites, and no deeper than 1.6 Å. It sought no saddle over 7 eV. r²SCAN screened the likely hops by single points, and refined the lowest routes by climbing-image elastic bands.", "on the potential": {"forms": 4, "elastic bands": 16}, "in r²SCAN": {"single points": 3, "relaxations": 1, "elastic bands": 2}}, "supercell": [[0.0, 10.0094, 0.0], [-8.6684, 5.0047, 0.0], [0.0, 0.0, 24.0]], "top layers of the clean face, in r²SCAN": {"Al": {"mean Bader charge": -0.23}, "Zr": {"mean Bader charge": 0.92}}, "forms, with energies over each method's lowest": [{"form": 1, "energy, eV": {"r²SCAN": 0.0, "PBEsol": 0.0, "RPBE": 0.0}, "in r²SCAN": {"parts": [{"part": "Al vacancy", "site's depth under the top": 0.0, "neighbours": {"Zr": "2 at 2.90, 1 at 3.07", "Al": "2 at 2.92, 2 at 2.98, 2 at 3.01"}, "neighbours in the perfect cell": {"Al": "2 at 2.87, 2 at 2.91, 2 at 3.01", "Zr": "2 at 2.91, 1 at 3.09"}, "neighbours' mean Bader charges": {"Zr": 0.89, "Al": -0.33}}], "structure": {"elements, in order": "Al18Zr6Al26Zr9", "positions": [[-1.4448, 4.1706, 6.5], [0.0, 1.6682, 6.5], [-7.2237, 9.1753, 6.5], [-4.3342, 2.5024, 8.8592], [-2.8895, 10.0094, 8.8592], [-1.4447, 2.5024, 8.8592], [-7.2237, 4.1706, 6.5], [-5.7789, 11.6776, 6.5], [-4.3342, 4.1706, 6.5], [-1.4448, 7.5071, 8.8592], [0.0, 5.0047, 8.8592], [-7.2237, 12.5118, 8.8592], [-4.3342, 9.1753, 6.5], [-2.8895, 6.6729, 6.5], [-1.4447, 9.1753, 6.5], [-7.2237, 7.5071, 8.8592], [-5.7789, 5.0047, 8.8592], [-4.3342, 7.5071, 8.8592], [-2.8895, 1.6682, 6.5], [-5.7789, 10.0094, 8.8592], [0.0, 6.6729, 6.5], [-2.8895, 5.0047, 8.8592], [-5.7789, 6.6729, 6.5], [0.0, 0.0, 8.8592], [-1.4405, 0.8316, 11.2202], [-2.8886, 3.3348, 11.2284], [-4.3324, 10.8436, 11.2286], [-1.4356, 4.151, 13.6238], [0.0037, 1.6869, 13.6083], [-7.2514, 9.1649, 13.641], [-2.8385, 9.9155, 16.0461], [-1.3379, 2.5051, 16.0459], [-7.2138, 10.8416, 11.2221], [-0.003, 8.3427, 11.2107], [-1.4518, 5.8351, 11.2166], [-7.2112, 4.1634, 13.6024], [-5.7784, 11.7076, 13.6518], [-4.3596, 4.1555, 13.6513], [-1.4365, 7.4923, 16.1152], [0.0197, 4.9924, 16.1383], [-7.264, 12.5015, 16.0716], [-4.3277, 5.8312, 11.222], [-5.7793, 8.3491, 11.2165], [-7.2266, 5.8405, 11.2107], [-4.3126, 9.1773, 13.6239], [-2.8943, 6.7022, 13.6412], [-1.459, 9.1628, 13.6082], [-7.2071, 7.5075, 16.1149], [-5.7904, 5.0453, 16.0714], [-4.3134, 7.4961, 16.1379], [0.0016, 3.3427, 11.2437], [-2.8869, 1.6668, 13.567], [-5.7608, 10.0034, 15.8529], [-5.7794, 3.3367, 11.2439], [-0.0129, 6.6622, 13.5349], [-2.8752, 4.9916, 15.8527], [-2.8941, 8.3367, 11.2437], [-5.7761, 6.6896, 13.5349], [0.0256, -0.0148, 15.8176]]}}}], "hops, with energies likewise": [{"hop": 1, "from form": 1, "to form": 1, "moves": ["Al goes 2.97 Å, from Al's site to Al's site"], "saddle, eV": {"r²SCAN": 0.98, "PBEsol": 0.93, "RPBE": 0.86}}, {"hop": 2, "from form": 1, "to form": 1, "moves": ["Al goes 3.1 Å, from Al's site to Al's site"], "saddle, eV": {"r²SCAN": 1.23, "PBEsol": 1.13, "RPBE": 1.08}, "r²SCAN Vineyard prefactor from form 1, THz": 11.0}], "directions": {"in any direction": {"the hops in one period of r²SCAN's route, each in some orientation and sense": [2, 1], "limiting hop": {"r²SCAN": 2, "PBEsol": 2, "RPBE": 2}, "migration barrier, eV": {"r²SCAN": 1.23, "PBEsol": 1.13, "RPBE": 1.08, "spread": "0.15 eV, or 13% of their mean size"}, "activation energy, with its formation, eV": {"r²SCAN": 2.99, "PBEsol": 2.91, "RPBE": 2.71, "spread": "0.28 eV, or 10% of their mean size"}, "rates": {"r²SCAN unstable mode, i THz": 3.7, "r²SCAN Vineyard prefactor from form 1, in the fixed cell, THz": 11.0, "log10 of the passages over one such saddle each way, per second, over the number of defects in the lowest form": {"100 °C": {"r²SCAN": -3.6, "PBEsol": -2.2, "RPBE": -1.5, "spread": 2.1}, "300 °C": {"r²SCAN": 2.2, "PBEsol": 3.1, "RPBE": 3.6, "spread": 1.4}, "400 °C": {"r²SCAN": 3.8, "PBEsol": 4.6, "RPBE": 5.0, "spread": 1.2}}}, "log10 of the defect's own diffusion coefficient at 300 °C, in cm²/s": {"r²SCAN": -12.5, "PBEsol": -11.7, "RPBE": -11.2}, "log10 of δD, in cm³/s": {"100 °C": {"r²SCAN": -49.4, "PBEsol": -48.5, "RPBE": -45.8, "spread": 3.6}, "300 °C": {"r²SCAN": -35.4, "PBEsol": -34.8, "RPBE": -33.0, "spread": 2.4}, "400 °C": {"r²SCAN": -31.5, "PBEsol": -31.0, "RPBE": -29.5, "spread": 2.0}}, "limiting saddle, in r²SCAN": {"moving atoms": [{"element": "Al", "off the straight line": 0.34, "neighbours": {"Al": "1 at 2.62", "Zr": "1 at 2.74, 1 at 2.96"}, "Bader charge": -0.14}], "structure": {"elements, in order": "Al18Zr6Al26Zr9", "positions": [[-1.4448, 4.1706, 6.5], [0.0, 1.6682, 6.5], [-7.2237, 9.1753, 6.5], [-4.3342, 2.5024, 8.8592], [-2.8895, 10.0094, 8.8592], [-1.4447, 2.5024, 8.8592], [-7.2237, 4.1706, 6.5], [-5.7789, 11.6776, 6.5], [-4.3342, 4.1706, 6.5], [-1.4448, 7.5071, 8.8592], [0.0, 5.0047, 8.8592], [-7.2237, 12.5118, 8.8592], [-4.3342, 9.1753, 6.5], [-2.8895, 6.6729, 6.5], [-1.4447, 9.1753, 6.5], [-7.2237, 7.5071, 8.8592], [-5.7789, 5.0047, 8.8592], [-4.3342, 7.5071, 8.8592], [-2.8895, 1.6682, 6.5], [-5.7789, 10.0094, 8.8592], [0.0, 6.6729, 6.5], [-2.8895, 5.0047, 8.8592], [-5.7789, 6.6729, 6.5], [0.0, 0.0, 8.8592], [-1.435, 0.8308, 11.2123], [-2.8875, 3.3466, 11.2123], [-4.344, 10.8379, 11.2215], [-1.4395, 4.1566, 13.6103], [-0.0095, 1.6798, 13.6103], [-7.2598, 9.1545, 13.6257], [-3.5118, 11.3184, 16.3679], [-1.259, 2.6097, 16.0166], [-7.2162, 10.8417, 11.2226], [-0.0028, 8.3471, 11.2193], [-1.448, 5.84, 11.2135], [-7.2125, 4.162, 13.6323], [-5.7534, 11.7022, 13.6747], [-4.3552, 4.1591, 13.6383], [-1.4263, 7.4418, 16.0814], [-0.0116, 5.0162, 16.1154], [-7.2012, 12.5266, 16.1095], [-4.3305, 5.8334, 11.2193], [-5.7768, 8.3486, 11.2226], [-7.2243, 5.8354, 11.2135], [-4.3002, 9.1852, 13.6747], [-2.8914, 6.687, 13.6323], [-1.4652, 9.1629, 13.6382], [-7.2195, 7.4913, 16.1154], [-5.8262, 5.0533, 16.0814], [-4.3102, 7.5192, 16.1095], [0.0014, 3.3373, 11.2356], [-2.8724, 1.6781, 13.5044], [-5.8446, 9.9715, 15.8554], [-5.779, 3.3301, 11.2517], [0.0062, 6.661, 13.5338], [-2.898, 4.9847, 15.8515], [-2.895, 8.3444, 11.2517], [-5.7862, 6.6843, 13.5338], [-0.0216, 0.0027, 15.8515]]}}}}, "for reference, copper's vacancy on (111), calculated alike": {"migration barrier, eV": {"r²SCAN": 0.74, "PBEsol": 0.75, "RPBE": 0.63}, "activation energy, with its formation, eV": {"r²SCAN": 1.61, "PBEsol": 1.68, "RPBE": 1.35}}, "run_times": ["r²SCAN relaxation of the crystal, and its stresses in each functional, in the DFT code (4 atoms): 23 s on 16 vCPUs (AMD EPYC).", "r²SCAN relaxation of the clean face in the DFT code (20 atoms): 18 s on 16 vCPUs (Intel Xeon).", "r²SCAN relaxation, 2 runs (59 to 60 atoms): 10 to 32 s each on 16 vCPUs (AMD EPYC).", "r²SCAN single point, with a search for lower electronic states, in the DFT code, 4 runs (59 to 60 atoms): 73 to 285 s each on 16 vCPUs (AMD EPYC, AMD EPYC 9755, Intel Xeon).", "PBEsol single point, with a search for lower electronic states, in the DFT code, 4 runs (59 to 60 atoms): 69 to 128 s each on 16 vCPUs (Intel Xeon, Intel Xeon 6975P-C).", "RPBE single point, with a search for lower electronic states, in the DFT code, 4 runs (59 to 60 atoms): 67 to 115 s each on 16 vCPUs (AMD EPYC 9755, Intel Xeon, Intel Xeon 6975P-C, Intel Xeon Platinum 8375C).", "r²SCAN vibrations in the DFT code (60 atoms): 326 s on 16 vCPUs (Intel Xeon).", "search for forms and paths on a learned potential (59 atoms): 165 s on 16 vCPUs (Intel Xeon).", "r²SCAN single points on proposed structures in the DFT code (59 atoms): 28 s on 16 vCPUs (AMD EPYC).", "r²SCAN climbing-image elastic band in the DFT code, 2 runs (59 atoms): 209 to 244 s each on 16 vCPUs (Intel Xeon, Intel Xeon 6975P-C).", "r²SCAN vibrations, for some of the atoms, in the DFT code, 4 runs (59 atoms): 38 to 41 s each on one H100."]}